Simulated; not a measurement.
{"formula": "ZrRhSb", "space_group": "F-43m", "property": "point defect", "of": {"defect": "C on Sb's site"}, "method": {"name": "HSE06 supercell at one k-point, with the atoms held where r²SCAN left them after a search in PBEsol, and corrected for its size", "program": "VASP 6.6.1, with our DFT code for the band gap and the permittivities, and pydefect 0.10.1 for the correction"}, "notes": ["Only the nearest neighbours are listed, so longer bonds may be left out.", "The remaining notes are on the crystal's structure and ground state.", "The gap in r²SCAN is typically 20 to 30% too narrow, by our tests."], "caution": "Some of these results are doubtful; see the notes after them.", "structure": {"cell": {"a": 6.296}, "sites": [["Zr", "4a", 0, 0, 0], ["Rh", "4c", 0.25, 0.25, 0.25], ["Sb", "4b", 0.5, 0.5, 0.5]], "relaxed_in": "r²SCAN", "starting_structure": "a calculated one from the Materials Project"}, "values": {"host_band_gap_eV": 1.54, "stable_charges": [3, 1, 0, -1], "further_charges_may_be_stable": true, "transition_levels": [{"charges": "+3/+1", "above_valence_band_eV": 0.09, "below_conduction_band_eV": 1.45}, {"charges": "+1/0", "above_valence_band_eV": 0.24, "below_conduction_band_eV": 1.3}, {"charges": "0/-1", "above_valence_band_eV": 0.27, "below_conduction_band_eV": 1.27}]}, "ground_state": {"method": "r²SCAN", "program": "our DFT code", "energy_above_hull_meV_per_atom": 0, "magnetic_order": "none"}, "notes_on_the_results": {"notes": ["Charges from +3 to −1 were calculated, in a supercell of 48 atoms whose images lie 10.9 Å apart. There, at one mean-value k-point, away from Γ, VASP relaxed 16 defect structures with PBEsol, and then, with r²SCAN, the best at each charge that the defect held. A relaxation stops, often at its first step in the second functional, once it is predicted to gain under 4 meV more in the first or 8 meV in the second, and that gain is counted. One that runs out of steps may have up to 50 meV left. The size correction (after Kumagai and Oba) uses a static permittivity of 22.", "VASP then ran HSE06 on five of the defect's structures and on the perfect cell, with the atoms held. Those are the states that were stable in r²SCAN or might become so, and the hybrid hasn't tested any other charge. The valence-band top is the perfect cell's highest level, moved by r²SCAN's step from its k-point to the true top, and the gap of 1.5 eV is HSE06's by our DFT code. These values leave out spin–orbit coupling, which narrows the ground state's gap by 0.05 eV.", "As the Fermi level rises through the gap, the defect's charge goes from +3 to +1, then 0, then −1. (+3/+1) lies 0.09 eV above the valence-band top and 1.45 eV below the conduction-band bottom. It takes more than one electron at once, but there the charge +2 lies 0.04 eV higher, so near that a negative U isn't shown. (+1/0) lies 0.24 eV above the valence-band top and 1.30 eV below the conduction-band bottom. (0/−1) lies 0.27 eV above the valence-band top and 1.27 eV below the conduction-band bottom.", "Counting from the valence-band top, the study from r²SCAN's energies, in the same gap, has (+3/+1) at 0.10 eV; (+1/0) at 0.24 eV; (0/−1) at 0.27 eV. Not all of that study's levels are settled.", "At a charge of −1, it has 4 Rh at 2.63 to 2.68 Å and 6 Zr at 2.99 to 3.04 Å, where Sb had 4 Rh at 2.73 Å and 6 Zr at 3.15 Å. At a charge of 0, with one unpaired electron and 87% of the atoms' spin on one C, four Zr and three Rh, it has 3 Rh at 2.39 to 2.45 Å and 3 Zr at 2.70 Å, where Sb had 4 Rh at 2.73 Å and 6 Zr at 3.15 Å (of which 3 Zr are now 3.53 to 3.55 Å away and 1 Rh is now 3.53 Å away), and lies 0.7 Å off the site. At a charge of +1, it has 3 Rh at 2.31 to 2.37 Å and 3 Zr at 2.67 to 2.70 Å, where Sb had 4 Rh at 2.73 Å and 6 Zr at 3.15 Å (of which 3 Zr are now 3.63 to 3.69 Å away and 1 Rh is now 3.63 Å away), and lies 0.8 Å off the site. At a charge of +3, it has 2 Rh at 1.92 Å and 5 Zr at 2.43 to 3.33 Å, where Sb had 4 Rh at 2.73 Å and 6 Zr at 3.15 Å (of which 1 Zr is now 4.02 Å away and 2 Rh are now 3.41 Å away), and lies 0.9 Å off the site.", "This method has missed carriers that trap themselves on low-spin Co in its oxides, so it may miss one on Rh here, and a level near a band edge may in truth be deeper. That near the valence-band top, and at so high a charge, (+3/+1) may not lie in the gap at all, given the error of the correction for the cell's size.", "The charge 0 is stable by only 0.02 eV, which is within this method's error, so it may not be stable at all."], "on_the_method": {"known_error": "Only two deep acceptors' levels were checked, which were 0.06 and 0.13 eV deeper than measured."}}, "run_times": {"this_property": ["Our DFT code, r²SCAN single point (3 atoms, 5×5×5 k-mesh): 5 s on 4 vCPUs (Intel Xeon).", "Our DFT code, HSE06 single point with band energies (3 atoms, 6×6×6 k-mesh, bands at 3 k-points): 20 s on 16 vCPUs (Intel Xeon).", "Our DFT code, r²SCAN single point with band energies (3 atoms, 7×7×7 k-mesh, bands at 4 k-points): 7 s on 4 vCPUs (Intel Xeon).", "Our DFT code, r²SCAN DFPT Γ-point phonons, permittivity and Born charges with their ground state (3 atoms, 6×6×6 k-mesh, further k-points of its own for the field's response): 19 s on 4 vCPUs (AMD EPYC).", "pydefect, finite-size charge corrections, 21 runs: 1 to 3 s each on 4 vCPUs (AMD EPYC), summing to 46 s.", "Its runs, timed or not, include those on the perfect crystal, and the semilocal search for the defect's structures."]}}